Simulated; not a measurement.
{"formula": "Ca2ZrTiO6", "space_group": "P2_1/c", "property": "refractive index and optical absorption", "method": {"name": "r²SCAN by independent particles, moved to HSE06's gap, without excitons, local fields, phonons or spin–orbit coupling", "program": "dft", "known_error": "In our tests on 54 crystals with direct gaps over 1.2 eV, it missed the refractive index measured below the gap by 3% on average, while Abbe numbers were about a quarter too high, and absorption near the edge was often only half the measured."}, "notes": ["The onsets share the error of HSE06's gap. In our tests on 35 oxides of early transition metals to which it gave over 4 eV, HSE06's gap was always wider than the measured one, mostly an edge of absorption, by 1.0 eV on average.", "The remaining notes are on the crystal's structure and ground state.", "In a wide-gap oxide of Ti, V, Nb, Ta, Mo or W, the gap in r²SCAN is typically 0 to 15% below the measured edge of absorption, by our tests."], "values": {"refractive_index_at_long_wavelengths": 2.09, "electronic_permittivity": 4.39, "refractive_index_at_589_nm": 2.15, "refractive_index_at_589_nm_by_polarisation": {"nearly perpendicular to the ab plane": 2.14, "at 4° from a": 2.15, "along b": 2.16}, "birefringence_at_long_wavelengths": 0.01, "birefringence_at_589_nm": 0.012, "abbe_number": 27, "onset_of_direct_absorption_at_1_per_μm_eV": 4.66, "onset_above_band_gap_eV": 0.08, "onset_of_direct_absorption_at_10_per_μm_eV": 4.85, "direct_absorption_at_589_nm_per_μm": 0, "efficiency_of_an_ideal_solar_cell_0.5_μm_thick_by_direct_absorption_percent": 0.0}, "structure": {"cell": {"a": 5.47, "b": 5.62, "c": 9.523, "beta": 124.81}, "sites": [["Ca", "4e", 0.2623, 0.0491, 0.7501], ["Zr", "2a", 0, 0, 0], ["Ti", "2d", 0.5, 0, 0.5], ["O", "4e", 0.1645, 0.0303, 0.2582], ["O", "4e", 0.2601, 0.6975, 0.0487], ["O", "4e", 0.3556, 0.2119, 0.0503]], "relaxed_in": "r²SCAN", "starting_structure": "a calculated one from the Alexandria database"}, "ground_state": {"method": "r²SCAN", "program": "dft", "energy_above_hull_meV_per_atom": 13, "magnetic_order": "none"}, "notes_on_the_results": {"notes": ["Every transition is moved up by 1.14 eV, which makes the least direct gap 4.58 eV, as in HSE06. That is also its band gap.", "The transition across r²SCAN's least direct gap, at Γ, is weak: its Kane energy 2|p|²/m is 0.50 eV, as a mean over polarisations. That is summed over the 2 transitions within about 0.03 eV of the lowest. The first transition at that point whose mean Kane energy is 1 eV or more lies 0.24 eV higher.", "The polarisations' onsets lie close together: their spread, from where one reaches 1 per μm to where all do, is 0.06 eV.", "Up to 12 eV, the mean ε₂, smoothed, has peaks of 6.0 at 5.8 eV, 5.8 at 7.5 eV, 5.9 at 8.4 eV and 5.1 at 10.2 eV."]}, "run_times": {"this_property": ["HSE06 single point with band energies (20 atoms, 24 k-points, bands at 5 k-points): 25 s on 16 vCPUs (AMD EPYC).", "r²SCAN single point with independent-particle optics, 2 runs (20 atoms, 72 k-points): 26 s (1 k-point for the optics, 71 empty bands) and 9.3 min (95 empty bands) on 4 vCPUs (AMD EPYC).", "Together these used 46 vCPU-minutes."]}}